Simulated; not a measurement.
{"step": "CHC(CF)O* → CHC(C)O* + F*", "face": "Cu(111)", "about": "Part of a network of reactions for the thermal atomic layer deposition of Cu on itself. The slab was cut from the crystal at rev-vdW-DF2's lattice (a = 3.608 Å), and is 6.2 Å thick, with its lowest 50% of atoms held. In rev-vdW-DF2's tests of this slab with Cl, CO and an adatom, a finer k-mesh than the energies' moved an energy of adsorption by up to 0.02 eV (1.4%), a wider cell (where the site was the same) by 0.03 eV (2.2%), and more held layers by 0.04 eV (3.0%), where the percentages are of those energies' mean size.", "method": "Plane-wave PAW DFT in our DFT code. rev-vdW-DF2 made the structures and vibrations, from starts that learned potentials proposed, and r²SCAN+rVV10, optB88-vdW and RPBE are single points on those structures. optB88-vdW is close kin to rev-vdW-DF2, so their agreement shows little, and RPBE has no dispersion, so it binds large fragments too weakly. A star marks what is adsorbed. Each fragment is alone in its cell on a clean face, where a film that grows is crowded and rough. Energies are electronic, with no zero-point energy unless they say so. The slab is Cu64, with its lowest 32 atoms held, in a cell of 0.90 nm² by 22.5 Å, with a dipole correction. Its k-mesh is 2×2 shifted for structures and 4×4 shifted for energies, which are extrapolated from a Gaussian smearing of 0.2 eV. Each energy had a search for lower electronic states. rev-vdW-DF2's also tested for a magnet, and the other methods have spin only where it found one. Wavenumbers are with the slab held still, so by the reduced mass the stretch of a bond to one of its atoms is too low, by up to about half where that atom is much the lighter. Reactants and products are each at their lowest found, and apart, from runs that aren't among those timed here. Atoms count as bonded within 1.22 times the sum of their covalent radii plus 0.1 Å, and hollows of different stacking aren't told apart.", "search": "The learned potential PET-MAD began 18 scans and 40 guesses with the bonds half made, and refined the lowest, which it also tried at 24 other places. Another learned potential climbed from 32 copies of the lowest tops. DFT tried 3 of the lowest paths, and a lower one may exist. Moves between sites and conformers are taken to be faster than the step. One calculator jumped between all these structures, which is the likely cause of any warning on its trajectory's energy.", "known_errors": ["Against 15 barriers of small molecules on Ru, Rh, Ir and NiAl, derived from measurements (three are those of functionals that match molecular beams, one of them RPBE), the mean absolute error was 0.41 eV (46% of the mean size) in rev-vdW-DF2, 0.50 (55%) in r²SCAN+rVV10, 0.35 (39%) in optB88-vdW and 0.16 (18%) in RPBE. On average rev-vdW-DF2 put the 7 from the gas 0.56 eV (77%) too low, the 5 splittings on the surface 0.29 eV (31%) too low and the 3 recombinations 0.28 eV (22%) too high. In rev-vdW-DF2, 29 differences between them of over 0.2 eV (0.87 on average) were 58% off, and 86% had the right sign. So rev-vdW-DF2 missed our pass mark (0.2 eV and 25%, with differences under 50% off and 85% right in sign). RPBE met it. Trends between faces are barely tested. No measured case had a halogen, a precursor or a large ligand, or was on Mo or a silicide.", "A random 162 steps were searched again on PET-MAD alone, about three times as hard and from another seed. In rev-vdW-DF2 its top was over 0.1 eV lower (about 14% of a typical barrier) in 24, and that much higher in 11. Only 10 of the lower ones were converged saddles that lead to the products, and those were at most 0.5 eV lower.", "As a test of the program alone, VASP made r²SCAN+rVV10 single points on the same structures for 1099 steps of smaller fragments without spin. Its barriers differed from our DFT code's by a mean 0.004 eV (0.6% of their mean size), and by at most 0.03."], "outcome": "The top is a saddle that was converged on DFT's forces, with a negative curvature along its mode. DFT relaxations from its two sides gave the structures before and after it. Those could stop at 0.05 eV/Å, so either may be a shelf and no true minimum.", "top_above_the_reactants_eV": {"rev-vdW-DF2": 0.92, "r²SCAN+rVV10": 0.9, "optB88-vdW": 0.89, "RPBE": 1.0, "range": "0.11 eV, 12% of their mean size (0.03 eV without RPBE)"}, "reaction_energy_eV": {"rev-vdW-DF2": 0.05, "r²SCAN+rVV10": -0.2, "optB88-vdW": 0.03, "RPBE": 0.19, "range": "0.39 eV, 332% of their mean size (0.25 eV without RPBE)", "signs": "differ"}, "rates": {"about": "By transition-state theory, at kT/h over the highest in free energy of the top and the two sides, with no tunnelling, diffusion or count of equivalent paths. Where two fragments meet, a constant is per site, and is to be multiplied by both coverages. The adsorbate's atoms vibrate harmonically on a rigid slab, with imaginary modes and those under 50 cm⁻¹ raised to that, which understates the entropy of what is loosely bound.", "°C": [200, 300, 400], "forward": {"rev-vdW-DF2_zero_point_change_to_the_top_eV": -0.08, "rev-vdW-DF2_prefactor_over_the_top_at_300_°C_per_s": "1.1e+13", "log10_rate_constant_per_s": {"rev-vdW-DF2": [3.9, 5.6, 6.8], "r²SCAN+rVV10": [4.2, 5.8, 6.9], "optB88-vdW": [4.3, 5.9, 7.0], "RPBE": [3.2, 4.9, 6.2], "range": [1.1, 1.0, 0.8], "range_without_RPBE": [0.4, 0.3, 0.2]}}, "backward": {"rev-vdW-DF2_zero_point_change_to_the_top_eV": -0.02, "rev-vdW-DF2_prefactor_over_the_top_at_300_°C_per_s": "1.1e+13", "log10_rate_constant_per_s": {"rev-vdW-DF2": [3.9, 5.6, 6.7], "r²SCAN+rVV10": [1.5, 3.5, 5.0], "optB88-vdW": [4.1, 5.7, 6.8], "RPBE": [4.7, 6.2, 7.2], "range": [3.2, 2.7, 2.2], "range_without_RPBE": [2.6, 2.2, 1.8]}}}, "in_rev-vdW-DF2": {"apart": {"CHC(CF)O*": "C to 3 Cu; C to 2 Cu", "CHC(C)O*": "C to 3 Cu (×2)", "F*": "F to 3 Cu"}, "along_the_path": {"before": {"eV_against_the_top_on_the_structures_mesh": -0.95, "parting_C5–F6_Å": 1.36, "bonded": "C to 3 Cu; C to 2 Cu"}, "top": {"eV_against_the_top_on_the_structures_mesh": 0.0, "parting_C5–F6_Å": 2.03, "bonded": "C to 3 Cu (×2); F to 1 Cu"}, "after": {"eV_against_the_top_on_the_structures_mesh": -0.81, "parting_C5–F6_Å": 4.02, "bonded": "C to 3 Cu (×2); F to 3 Cu"}}, "at_the_top": {"bonds_to_the_slab_Å": {"C1–Cu(s)": [1.98, 2.06, 2.23], "C5–Cu(s)": [1.9, 1.95, 2.09], "F6–Cu(s)": [1.99]}, "own_bonds_Å": {"C1–H2": 1.11, "C1–C3": 1.53, "C3–O4": 1.21, "C3–C5": 1.47}, "bader_charge_e": -1.37, "bader_charges_e": {"C1": -0.49, "H2": 0.07, "C3": 1.02, "O4": -1.05, "C5": -0.33, "F6": -0.59}, "work_function_eV": {"clean": 5.02, "with_it": 6.15}, "d_band_centre_of_the_bonded_atoms_when_clean_eV": -2.44, "largest_move_of_a_slab_atom_Å": 0.17, "wavenumbers_cm-1": "258i 49 70 112 197 258 299 339 393 449 580 601 688 784 921 1087 1643 2923", "structure_Å": "C1 0.00 0.00 1.52; H2 -0.72 0.42 2.25; C3 1.31 -0.28 2.27; O4 1.42 -0.46 3.47; C5 2.32 -0.13 1.22; F6 4.11 -0.81 1.89; Cu(s) -0.28 -1.40 0.15; Cu(s) -1.49 0.84 0.09; Cu(s) 1.02 1.00 0.03; Cu(s) 3.53 0.92 0.10; Cu(s) 2.27 -1.49 -0.11; Cu(s) 4.86 -1.37 0.13"}}, "run_times": ["a search for a fragment's poses with the learned potential PET-MAD (70 atoms): 464 s on 16 vCPUs (AMD EPYC).", "a search for a step's saddles with the learned potential PET-MAD (70 atoms): 792 s on 16 vCPUs (Intel Xeon).", "rev-vdW-DF2 search for a saddle and its ends in our DFT code, with the learned potential PET-MAD choosing the steps, 2 runs (70 atoms): 484 to 551 s each on 16 vCPUs (AMD EPYC).", "rev-vdW-DF2 relaxation of a slab in our DFT code (64 atoms): 33 s on 16 vCPUs (AMD EPYC).", "rev-vdW-DF2 single point on a slab in our DFT code, with a search for lower electronic states, 3 runs (64 to 70 atoms): 61 to 1,245 s each on 16 vCPUs (AMD EPYC, Intel Xeon).", "r²SCAN+rVV10 single point on a slab in our DFT code, with a search for lower electronic states, 2 runs (64 to 70 atoms): 156 to 521 s each on 16 vCPUs (AMD EPYC, Intel Xeon).", "optB88-vdW single point on a slab in our DFT code, with a search for lower electronic states, 2 runs (64 to 70 atoms): 51 to 56 s each on 16 vCPUs (AMD EPYC).", "RPBE single point on a slab in our DFT code, with a search for lower electronic states, 2 runs (64 to 70 atoms): 42 to 62 s each on 16 vCPUs (AMD EPYC).", "searches for saddles and their ends with a learned potential, and not DFT (70 atoms): 20 s on one shared H100.", "rev-vdW-DF2 force constants of an adsorbate by finite differences in our DFT code (70 atoms): 564 s on 16 vCPUs (AMD EPYC)."]}